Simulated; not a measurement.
{"reaction": "[TaO(OH)₃(H₂O)₂] + C₂F₃O₂⁻ + H⁺ ⇌ [Ta(C₂F₃O₂)(OH)₄(H₂O)] + H₂O", "what": "Exchange of hydroxide, oxide or water for C₂F₃O₂⁻, and a proton, to give Ta(V) with 1 × trifluoroacetate, at a net charge of 0", "ligand": {"name": "trifluoroacetate", "as_a_neutral_molecule": "C₂HF₃O₂", "SMILES_without_its_movable_protons,_and_with_its_donors_numbered": "[O-:1]C(C(F)(F)F)=[O:2]"}, "about": "An equilibrium in water at 25 °C and infinite dilution, of the sort that decides what wet etches, cleans and polishes dissolve and keep in solution. A complex here has one central atom, and is given in its lowest form found, with whatever number of bound waters that has. Ions and ligands are crossed to fill series, so many of these species would really precipitate, polymerise or react further, or form too slowly to be seen, and none of that is considered.", "series": ["Exchange of hydroxide, oxide or water for C₂F₃O₂⁻, and a proton, to give M(V) with 1 × trifluoroacetate, at a net charge of 0", "Exchange of hydroxide, oxide or water for L, with a charge of −1, and a proton, to give Ta(V) with 1 × L, at a net charge of 0", "Exchange of hydroxide, oxide or water for C₂F₃O₂⁻, and a proton, to give Ta(V) with n × trifluoroacetate, at a net charge of 0", "Exchange of hydroxide, oxide or water for C₂F₃O₂⁻, and a proton, to give Ta(V) with 1 × trifluoroacetate, at a net charge of q"], "method": {"solvent": "There are two models of the water, both inside a continuum. The fuller one gives each solute 12 explicit outer waters, beyond any that are bound to its centre. The other has no outer waters. The continuum has no hydrogen bonds, and hydrates small or highly charged ions too weakly, so without outer waters a reaction that neutralises charge is often too favourable by many powers of ten.", "structures": "The learned potential OrbMol-v2, with a cheap continuum and corrections from DFT, searched the number of bound waters, the donors, the protons' places, the shape and the conformation. The lowest forms were then relaxed in B3LYP-D4 by PySCF, in C-PCM water with SMD's radii, with def2-SVP on H to F, def2-TZVP on heavier atoms (less the main groups' f functions), and diffuse functions on N, chalcogens and halogens. They were ranked by their free energy in ωB97M-V, the main method, less 8 kJ/mol for each bound water, which is our estimate of its gain from outer waters. The lowest was given outer waters, as were any close second and any likely form with one or two more bound waters, which may last only among outer ones. The lowest of those was then taken, by that method and the potential's vibrations, or by DFT's own where those were in doubt. It's used in every method. The model with no outer waters uses the form from which that cluster was begun, which needn't be its own lowest. Except under its clusters, a species is described below as it is with no outer waters.", "outer_waters": "The learned potential searched about 250 arrangements of the outer waters on that form, and B3LYP-D4 relaxed the whole of the likeliest cluster in which the solute keeps its protons and ligands. Its vibrations are from one-sided differences of DFT's forces, less the potential's estimate of their anharmonic error. A solute X has the chemical potential of X(H₂O)₁₂, less that of (H₂O)₁₂ at a twelfth of the liquid's concentration. One minimum so stands for the liquid's many arrangements. Bound waters may come off as it relaxes, which leaves more than 12 outer ones, and those further ones are subtracted at water's own chemical potential. The solute's conformation isn't searched again among the waters, so it may keep an inner hydrogen bond that they would really open. A free ligand, or an ion with only water's ligands, usually has the mean of two or three independent searches. Any CCSD(T) value with outer waters is ωB97M-V's, plus what CCSD(T) changes in the reaction without them, in which each proton is for this counted as H₃O⁺ less H₂O. There is none if a species has another form among the waters.", "free_energies": "All methods share the terms for nuclear motion: a rigid rotor with B3LYP-D4's unscaled harmonic vibrations, from differences of its forces, with Grimme's free-rotor entropy for modes under about 100 cm⁻¹. Small imaginary wavenumbers, which waters' nearly free turns often give, count as real. The terms include the spin's multiplicity and the symmetry number, which for a complex and its clusters is that of its donors on the nearest ideal polyhedron, halved if it's chiral and its ligand isn't. A linear complex has the whole molecule's, if that is larger. Other forms, conformers and orbital degeneracy aren't counted. Solutes are at 1 mol/L, and water is the pure liquid.", "stand_ins": "So it searched again, with a closed-shell element standing in for the centre, for the outer waters of [TaO(OH)₃(H₂O)₂], and for the outer waters of [Ta(C₂F₃O₂)(OH)₄(H₂O)]. DFT relaxed both results with the real element, and the second was taken if it was clearly lower or a new form.", "energies": "Final energies are single points by PySCF, in the def2-TZVPD basis with density fitting, in SMD's continuum of water at 25 °C, with SMD18's radii for Br and I and at least 2 Å for each metal. Elements past Kr have def2's scalar-relativistic core potentials, and there is no other relativity, no spin–orbit coupling and no counterpoise correction. The second continuum is C-PCM, with 1.2 times the van der Waals radii (1.32 Å for H, and at least 2.4 Å for metals) and no surface tensions. The values in a vacuum are on the same structures. There most ions with two or more negative charges don't bind their last electrons, which only the basis holds in. CCSD(T) is a composite estimate of its basis limit in a vacuum, with ωB97M-V's solvation energy added: Hartree–Fock in quadruple zeta, MP2's correlation extrapolated from triple and quadruple zeta (both by PySCF), and Psi4's DLPNO-CCSD(T) less its local MP2 in triple zeta, with its normal cut-offs, but for a tight one on pairs and looser ones on triples. The bases are jun-cc-pV(n+d)Z for H, B to F and Al to Cl, cc-pwCVnZ for the d block, and aug-cc-pwCVnZ less its highest diffuse shell for the heavier p block, with core potentials from Cu on. The d block's outer cores and the heavier p block's d shells are correlated, and other cores are frozen. On 14 small reactions of ours, the local approximation was 0.014 eV (0.6% of their mean size) from canonical CCSD(T) on average, and at most 0.04 eV (3%), and bound every complex a little too weakly. The local approximation can err more for a metal's oxo ions than for other species. On seven such reactions it was within 0.04 eV of canonical CCSD(T) for four, and off by 1.0, 2.2 and 2.3 powers of ten for the rest, the last being for HMnO₄'s pKa with no outer waters, which it puts at −2.0 against the canonical −4.3 (about 50% off).", "water": "With outer waters, a water molecule's chemical potential is the step from (H₂O)₁₂ to (H₂O)₁₃, by the means of about 16 searches of each. Without them, it's that of one molecule in the continuum, at 55.34 mol/L.", "protons": "With outer waters, the proton's chemical potential is calculated, as the step from (H₂O)₁₂ to H⁺(H₂O)₁₂. Without them it isn't calculated: its hydration free energy is −1112.5 kJ/mol, which Tissandier and colleagues derived from measurements (as given by Kelly, Cramer and Truhlar, J. Phys. Chem. B 111, 408).", "properties": "Charges, spins and Wiberg's bond orders are of ωB97M-V's orbitals in SMD, in intrinsic atomic orbitals that are built on the free atoms' Hartree–Fock orbitals. The frontier levels are that calculation's too, where the lowest empty one is often a diffuse state, and the dipole is about the centre of mass.", "tests": "Of 464 species that were searched again with twice the starts, 13 came out over 14 kJ/mol lower with outer waters, which is 2.5 powers of ten in a constant, and 13 as much higher. The largest fall was 25 kJ/mol. Of 925 searches of outer waters on ions that had several, 1 ended over 25 kJ/mol above their middle one, or the lower of two. Such a stray is left out, but wouldn't be noticed in a complex with a ligand, which nearly always has only one. In 189 reactions with no outer waters, ωB97M-V/def2-QZVPPD was 2.9 kJ/mol from the main method on average (4.2% of their free energies' mean size). In 189 reactions with no outer waters, ωB97M-V by Psi4 was 0.9 kJ/mol from the main method on average (1.3% of their free energies' mean size).", "runs": "The runs below include those on rival forms, whose warnings needn't apply to the forms that are used."}, "results": [{"model": "with 12 outer waters", "equation": "[TaO(OH)₃(H₂O)₂] + C₂F₃O₂⁻ + H⁺ ⇌ [Ta(C₂F₃O₂)(OH)₄(H₂O)] + H₂O", "known_error": "We found too few measured constants of this sort to check it. As a rough guide, this is the check of our binding constants. Against 553 binding constants that were measured, or follow from measured constants, ωB97M-V's values with 12 outer waters were 2.5 powers of ten off on average (50% of their mean size), with a mean error of +1.8.", "scatter": "Independent searches of one solute's outer waters scatter by about 6 kJ/mol, which here is a standard deviation of about 1.4 in the value.", "log₁₀ K of exchange": {"ωB97M-V": 4.0, "PBE0-D3(BJ)": 4.4, "r²SCAN-D4": 3.1}}, {"model": "with no outer waters", "equation": "[TaO(OH)₃(H₂O)₂] + C₂F₃O₂⁻ + H⁺ ⇌ [Ta(C₂F₃O₂)(OH)₄(H₂O)] + H₂O", "known_error": "We found too few measured constants of this sort to check it. As a rough guide, this is the check of our binding constants. Against 553 binding constants that were measured, or follow from measured constants, ωB97M-V's values with no outer waters were 9.3 powers of ten off on average (185% of their mean size), with a mean error of +9.3.", "log₁₀ K of exchange": {"ωB97M-V": 4.7, "PBE0-D3(BJ)": 7.3, "r²SCAN-D4": 6.6, "LC-ωPBE-D3(BJ)": 7.6}, "in_another_continuum": {"ωB97M-V in C-PCM": 7.7}}], "free_energy's_parts_kJ_per_mol": {"ωB97M-V energy in a vacuum": -1561.8, "ωB97M-V SMD solvation": 353.8, "the protons' cited hydration": 1112.5, "B3LYP-D4 nuclear motion, with spin and symmetry": 69.0, "total with no outer waters": -26.5, "ωB97M-V change to the model with outer waters": 4.0, "total with 12 outer waters": -22.6}, "species": [{"species": "[TaO(OH)₃(H₂O)₂]", "spin": "singlet", "coordination_number": 6, "shape": "distorted octahedral", "opposite_each_other": ["H₂O and O", "H₂O and OH", "OH and OH"], "bonds_to_the_centre": [{"donor": "O", "B3LYP-D4_lengths_Å": [1.771], "ωB97M-V_bond_orders": [1.7]}, {"donor": "OH", "B3LYP-D4_lengths_Å": [1.96, 1.98, 1.981], "ωB97M-V_bond_orders": [0.83, 0.78, 0.77]}, {"donor": "H₂O", "B3LYP-D4_lengths_Å": [2.268, 2.445], "ωB97M-V_bond_orders": [0.3, 0.19]}], "ωB97M-V_charges_e": {"Ta": 1.89, "OH, on average": -0.46, "H₂O, on average": 0.16, "O": -0.81}, "most_positive_proton": {"on": "O", "ωB97M-V_charge_e": 0.441, "B3LYP-D4_bond_length_Å": 0.971}, "ωB97M-V_levels_eV": {"highest filled": -10.552, "lowest empty": 0.612}, "ωB97M-V_dipole_D": 18.75, "ωB97M-V_SMD_solvation_energy_kJ_per_mol": -246.6, "CCSD_T1_diagnostic": 0.0189, "B3LYP-D4_zero_point_energy_kJ_per_mol": 237.2, "symmetry_number": 1, "searched": {"relaxations by the learned potential": 264, "constitutions ranked by DFT": 14, "forms that DFT began to relax": 7}, "other_forms": [{"form": "[Ta(OH)₅(H₂O)]", "spin": "singlet", "shape": "octahedral", "donors": {"OH": 5, "H₂O": 1}, "free_energy_above_it_with_no_outer_waters_kJ_per_mol": {"ωB97M-V": -6.3, "PBE0-D3(BJ)": -4.6, "r²SCAN-D4": -7.1, "LC-ωPBE-D3(BJ)": -8.1}}, {"form": "[Ta(OH)₅]", "spin": "singlet", "shape": "trigonal bipyramidal", "donors": {"OH": 5}, "free_energy_above_it_with_no_outer_waters_kJ_per_mol": {"ωB97M-V": 4.1, "PBE0-D3(BJ)": -0.4, "r²SCAN-D4": 3.8, "LC-ωPBE-D3(BJ)": -0.5}}], "forms_compared_with_outer_waters": {"about": "Each is from its own search, and as DFT left it. Their free energies are by ωB97M-V and the learned potential's vibrations, and are unsure by about 10 kJ/mol. ", "forms": [{"form": "[TaO(OH)₃(H₂O)₂]", "spin": "singlet", "shape": "octahedral", "donors": {"OH": 3, "H₂O": 2, "O": 1}, "free_energy_kJ_per_mol": 0}, {"form": "[Ta(OH)₅(H₂O)]", "spin": "singlet", "shape": "octahedral", "donors": {"OH": 5, "H₂O": 1}, "free_energy_kJ_per_mol": 1}]}, "its_clusters_with_outer_waters": [{"hydrogen_bonds_given_to_the_outer_waters": 6, "hydrogen_bonds_taken_from_them": 4, "ωB97M-V_charge_on_them_e": 0.1, "B3LYP-D4_bonds_to_the_centre_Å": {"O": [1.796], "OH": [1.96, 1.962, 2.007], "H₂O": [2.196, 2.381]}, "ωB97M-V_chemical_potential_less_that_with_no_outer_waters_kJ_per_mol": -24.8}, {"hydrogen_bonds_given_to_the_outer_waters": 7, "hydrogen_bonds_taken_from_them": 6, "ωB97M-V_charge_on_them_e": 0.1, "B3LYP-D4_bonds_to_the_centre_Å": {"O": [1.787], "OH": [1.928, 1.988, 2.009], "H₂O": [2.242, 2.423]}, "ωB97M-V_chemical_potential_less_that_with_no_outer_waters_kJ_per_mol": -14.5}]}, {"species": "C₂F₃O₂⁻", "spin": "singlet", "ωB97M-V_most_negative_donor's_charge_e": -0.73, "ωB97M-V_levels_eV": {"highest filled": -10.246, "lowest empty": 1.077}, "ωB97M-V_dipole_D": 6.32, "ωB97M-V_SMD_solvation_energy_kJ_per_mol": -242.4, "CCSD_T1_diagnostic": 0.0149, "B3LYP-D4_zero_point_energy_kJ_per_mol": 67.6, "symmetry_number": 1, "searched": {"relaxations by the learned potential": 132, "constitutions ranked by DFT": 1, "forms that DFT began to relax": 2}, "its_clusters_with_outer_waters": [{"hydrogen_bonds_given_to_the_outer_waters": 0, "hydrogen_bonds_taken_from_them": 4, "ωB97M-V_charge_on_them_e": -0.23, "ωB97M-V_chemical_potential_less_that_with_no_outer_waters_kJ_per_mol": 12.7}, {"hydrogen_bonds_given_to_the_outer_waters": 0, "hydrogen_bonds_taken_from_them": 4, "ωB97M-V_charge_on_them_e": -0.25, "ωB97M-V_chemical_potential_less_that_with_no_outer_waters_kJ_per_mol": 9.7}, {"hydrogen_bonds_given_to_the_outer_waters": 0, "hydrogen_bonds_taken_from_them": 4, "ωB97M-V_charge_on_them_e": -0.25, "ωB97M-V_chemical_potential_less_that_with_no_outer_waters_kJ_per_mol": 10.7}]}, {"species": "[Ta(C₂F₃O₂)(OH)₄(H₂O)]", "spin": "singlet", "coordination_number": 6, "shape": "distorted octahedral", "opposite_each_other": ["H₂O and OH", "OH and OH", "OH and carboxyl O of C₂F₃O₂"], "bonds_to_the_centre": [{"donor": "carboxyl O of C₂F₃O₂", "B3LYP-D4_lengths_Å": [2.198], "ωB97M-V_bond_orders": [0.37]}, {"donor": "OH", "B3LYP-D4_lengths_Å": [1.918, 1.918, 1.92, 1.925], "ωB97M-V_bond_orders": [0.95, 0.94, 0.95, 0.93]}, {"donor": "H₂O", "B3LYP-D4_lengths_Å": [2.284], "ωB97M-V_bond_orders": [0.3]}], "ωB97M-V_charges_e": {"Ta": 2.0, "C₂F₃O₂": -0.66, "OH, on average": -0.36, "H₂O": 0.12}, "most_positive_proton": {"on": "O", "ωB97M-V_charge_e": 0.434, "B3LYP-D4_bond_length_Å": 0.972}, "ωB97M-V_levels_eV": {"highest filled": -11.12, "lowest empty": 0.671}, "ωB97M-V_dipole_D": 6.89, "ωB97M-V_SMD_solvation_energy_kJ_per_mol": -104.5, "CCSD_T1_diagnostic": 0.017, "B3LYP-D4_zero_point_energy_kJ_per_mol": 272.3, "symmetry_number": 1, "searched": {"relaxations by the learned potential": 176, "constitutions ranked by DFT": 22, "forms that DFT began to relax": 9}, "B3LYP-D4_harmonic_wavenumbers_cm⁻¹": "35 38 54 78 94 131 139 157 174 192 200 211 216 238 260 268 279 292 307 326 337 424 430 452 457 477 490 518 531 607 609 628 662 665 711 718 796 831 932 1104 1156 1206 1475 1610 1697 3282 3779 3795 3802 3825 3828", "B3LYP-D4_atoms_Å": "Ta 0.000 0.000 0.000; O 0.234 -1.812 -1.223; C -0.096 -2.166 -2.392; C 0.261 -3.652 -2.699; F -0.176 -4.038 -3.902; F -0.274 -4.476 -1.780; F 1.597 -3.827 -2.670; O -0.629 -1.493 -3.277; O -1.857 -0.474 -0.107; O 1.814 0.288 -0.578; O 0.384 -0.990 1.597; O -0.487 0.887 -2.048; O -0.271 1.754 0.729; H -2.408 -0.848 -0.810; H 2.261 0.076 -1.410; H 1.266 -1.055 1.995; H 0.224 1.430 -2.426; H -0.636 0.142 -2.689; H 0.420 2.429 0.813", "its_clusters_with_outer_waters": [{"hydrogen_bonds_given_to_the_outer_waters": 5, "hydrogen_bonds_taken_from_them": 6, "ωB97M-V_charge_on_them_e": 0.14, "B3LYP-D4_bonds_to_the_centre_Å": {"carboxyl O of C₂F₃O₂": [2.206], "OH": [1.883, 1.898, 1.94, 1.967], "H₂O": [2.283]}, "ωB97M-V_chemical_potential_less_that_with_no_outer_waters_kJ_per_mol": -6.6}], "the_first_cluster's_B3LYP-D4_atoms_Å": "Ta 0.000 0.000 0.000; O -0.105 -2.070 -0.756; C -0.304 -2.628 -1.865; C -0.357 -4.183 -1.777; F -0.548 -4.747 -2.974; F -1.360 -4.576 -0.971; F 0.790 -4.669 -1.270; O -0.453 -2.100 -2.977; O -1.889 -0.052 -0.176; O 1.901 -0.230 -0.453; O 0.111 -0.603 1.781; O -0.113 0.477 -2.229; O 0.140 1.919 0.251; H -2.586 -0.100 -0.891; H 2.289 -0.508 -1.325; H 0.863 -0.804 2.416; H 0.682 0.959 -2.616; H -0.230 -0.361 -2.740; H 1.005 2.352 0.075; O 3.887 -0.764 1.353; H 3.187 -0.547 0.687; H 4.430 0.036 1.418; O -1.453 3.848 -4.925; H -1.763 3.250 -4.196; H -1.924 3.550 -5.717; O -3.729 0.000 -2.098; H -3.560 -0.706 -2.764; H -3.356 0.820 -2.492; O 1.957 1.794 -3.196; H 1.730 2.479 -3.878; H 2.315 2.263 -2.413; O 1.900 -2.613 -4.511; H 0.981 -2.512 -4.198; H 1.881 -2.341 -5.442; O -2.208 2.227 -2.872; H -1.451 1.618 -2.724; H -2.221 2.768 -2.044; O 1.250 3.563 -5.124; H 1.630 4.448 -5.016; H 0.268 3.694 -5.072; O 2.128 -1.153 3.381; H 2.234 -0.485 4.076; H 2.866 -0.987 2.739; O -2.017 3.498 -0.440; H -1.718 4.419 -0.475; H -1.227 2.983 -0.147; O 3.081 -0.724 -2.831; H 2.785 0.146 -3.175; H 2.684 -1.389 -3.439; O -3.158 -2.056 -3.879; H -3.243 -1.814 -4.814; H -2.198 -2.149 -3.728; O 2.733 2.456 -0.601; H 3.524 2.799 -0.159; H 2.733 1.485 -0.452"}], "run_times": ["a search by a learned potential (OrbMol-v2, with a cheap continuum), with single points by B3LYP-D4 in C-PCM water in PySCF, 3 runs (3 to 14 atoms): 18 to 81 s each on 8 vCPUs (AMD EPYC, Intel Xeon).", "relaxation of the likeliest forms by B3LYP-D4 in C-PCM water, in PySCF, 2 runs (14 to 19 atoms): 387 to 924 s each on 8 vCPUs (AMD EPYC).", "a search by a learned potential (OrbMol-v2, with a cheap continuum), with single points and forces by B3LYP-D4 in C-PCM water in PySCF, 2 runs (20 to 22 atoms): 181 to 876 s each on 8 vCPUs (AMD EPYC).", "relaxation of the likeliest forms by B3LYP-D4 in C-PCM water, in PySCF, 3 runs (3 to 11 atoms): 17 to 52 s each on 4 vCPUs (AMD EPYC, Intel Xeon).", "vibrations by B3LYP-D4 in C-PCM water, in PySCF, 3 runs (3 to 11 atoms): 5 to 230 s each on 4 vCPUs (AMD EPYC, Intel Xeon).", "def2-TZVPD single points in PySCF, in four functionals in SMD water, and in ωB97M-V also in C-PCM and a vacuum, 11 runs (3 to 19 atoms): 11 to 893 s each on 4 vCPUs (AMD EPYC, Intel Xeon).", "vibrations by B3LYP-D4 in C-PCM water, in PySCF, 3 runs (14 to 19 atoms): 143 to 614 s each on 16 vCPUs (AMD EPYC).", "a search for forms with more bound waters by a learned potential (OrbMol-v2, with a cheap continuum), with single points by B3LYP-D4 in C-PCM water in PySCF, 2 runs (17 to 22 atoms): 41 to 80 s each on 8 vCPUs (AMD EPYC).", "a search of outer waters by a learned potential (OrbMol-v2, with a cheap continuum), 8 runs (43 to 55 atoms): 445 to 1,354 s each on 32 vCPUs (AMD EPYC, Intel Xeon).", "relaxation with outer waters by B3LYP-D4 in C-PCM water, in PySCF, 13 runs (43 to 55 atoms): 409 to 1,776 s each on 16 vCPUs (AMD EPYC, Intel Xeon).", "a search of outer waters by a learned potential (OrbMol-v2, with a cheap continuum), with a closed-shell stand-in for the centre, 5 runs (50 to 55 atoms): 758 to 1,804 s each on 32 vCPUs (AMD EPYC, Intel Xeon).", "def2-TZVPD single points in PySCF, in three functionals in SMD water, 7 runs (43 to 50 atoms): 698 to 1,145 s each on 16 vCPUs (AMD EPYC).", "vibrations with outer waters by B3LYP-D4 in C-PCM water, in PySCF, 10 runs (43 to 55 atoms): 1,331 to 2,216 s each on 32 vCPUs (AMD EPYC, Intel Xeon).", "def2-TZVPD single points in PySCF, in three functionals in SMD water (55 atoms): 1,021 s on 32 vCPUs (AMD EPYC)."]}